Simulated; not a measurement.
{"formula": "InGa2Sb3", "space_group": "Cc", "property": "point defect", "of": {"defect": "Mg on In's site"}, "method": {"name": "r²SCAN+rVV10 supercell at one k-point, searched from several starting structures in PBEsol, corrected for its size, and set against HSE06's band edges", "program": "VASP 6.6.1, with our DFT code for the band edges and the permittivity, and pydefect 0.10.1 for the correction", "known_error": "Twenty-four acceptors' levels were 0.26 eV from measured ones on average, and mostly too deep; formation energies were 0.5 eV off for Schottky and Frenkel pairs, nearly all in halides, and a like calculation of neutral oxygen vacancies was 0.8 eV off."}, "notes": ["Charges from +1 to −1 were calculated, in a supercell of 48 atoms whose images lie 11.7 Å apart. There, at one mean-value k-point, away from Γ, VASP relaxed seven defect structures with PBEsol, and then, with r²SCAN+rVV10, the best at each charge that the defect held. A relaxation stops, often at its first step in the second functional, once it is predicted to gain under 4 meV more in the first or 8 meV in the second, and that gain is counted. One that runs out of steps may have up to 50 meV left. The size correction (after Kumagai and Oba) uses a static permittivity of 14.4 to 15.1 by axis, from our DFT code's perturbation theory with r²SCAN. That functional gives this crystal a direct gap of only 0.32 eV, so the permittivity is a rough one, from a coarse k-mesh that avoids the points of high symmetry.", "Only the nearest neighbours are listed, so longer bonds may be left out.", "The remaining notes are on the crystal's structure and ground state.", "The ground state's two gaps alone don't show whether spin–orbit coupling has inverted the bands.", "With spin–orbit coupling a gap in r²SCAN+rVV10 is usually too narrow, unless the bands are inverted, so it needn't be nearer the real one than the gap without."], "caution": "The crystal's structure or ground state is in some doubt; see the notes after the results.", "values": {"host_band_gap_eV": 0.64, "stable_charges": [0, -1], "transition_levels": [{"charges": "0/-1", "above_valence_band_eV": 0.01, "below_conduction_band_eV": 0.63, "kind": "shallow acceptor"}], "formation_energy_with_fermi_level_at_valence_band_top_eV": {"0": 0.59, "-1": 0.61}, "formation_energy_with_fermi_level_in_mid_gap_eV": 0.29, "growth_for_these_energies": {"favours_the_defect": "most", "chemical_potentials_from_elements_at_0_K_eV": {"Mg": -0.82, "In": -0.4}, "in_equilibrium_with": ["the phases into which the crystal would decompose, in its place", "elemental Sb", "solid InSb from the Materials Project", "solid Mg₃Sb₂ from the Materials Project"]}}, "structure": {"cell": {"a": 7.64, "b": 13.249, "c": 7.629, "beta": 109.3}, "sites": [["In", "4a", 0, 0.0855, 0], ["Ga", "4a", 0.0002, 0.4168, -0.0002], ["Ga", "4a", 0.4995, 0.246, 0.9993], ["Sb", "4a", 0.3652, 0.4079, 0.1119], ["Sb", "4a", 0.3684, 0.2412, 0.6294], ["Sb", "4a", 0.3898, 0.0817, 0.1312]], "relaxed_in": "r²SCAN+rVV10", "starting_structure": "a calculated one from the Alexandria database"}, "ground_state": {"method": "r²SCAN+rVV10", "program": "our DFT code", "energy_above_hull_meV_per_atom": 7, "magnetic_order": "none"}, "notes_on_the_results": {"notes": ["Aligned by the mean electrostatic potential, HSE06's valence-band top lies 0.14 eV below r²SCAN+rVV10's, and its conduction-band bottom 0.20 eV above r²SCAN+rVV10's, whose gap is 0.31 eV with the supercell's settings. These values leave out spin–orbit coupling, which narrows the ground state's gap by 0.22 eV. Unless it is said below, a deep level stays put while those edges move, so its depth changes by that edge's shift.", "The level (0/−1) is shallow: no deeper state of its hole was found by a search that began in PBEsol, and a hydrogen-like model with a calculated band mass of 0.24 free-electron masses binds it by roughly 0.015 eV.", "At a charge of −1, it has 4 Sb at 2.76 Å, where In had 4 Sb at 2.81 Å.", "These energies put the crystal 7 meV per atom above its competing phases of other formulas, which is within the functional's error, so it is taken as level with them, which narrows the chemical potentials' range or fixes them.", "With the Fermi level less than 0.04 eV below the conduction-band bottom its energy is below zero, so it would form until it had pushed the Fermi level back.", "The remaining notes are on the crystal's structure and ground state.", "In r²SCAN+rVV10, a gap as narrow as this crystal's is often half the real one, or less."]}, "run_times": {"this_property": ["Our DFT code, r²SCAN single point, 2 runs (12 atoms): 6 s (3×3×3 k-mesh) and 38 s (5×5×5 k-mesh) on 4 vCPUs.", "Our DFT code, r²SCAN single point with band energies, 4 runs (12 atoms, 4×4×4 k-mesh): from 13 s (bands at 4 k-points) to 68 s (bands at 94 k-points) on 4 vCPUs, summing to 1.9 min.", "Our DFT code, HSE06 single point with band energies (12 atoms, 36 k-points, bands at 1 k-point): 3.6 min on 16 vCPUs (Intel Xeon).", "Our DFT code, r²SCAN DFPT permittivity and Born charges with their ground state (12 atoms, 3×3×3 k-mesh): 8.5 min on 4 vCPUs (AMD EPYC 9R45).", "Our DFT code, r²SCAN DFPT Γ-point phonons with their ground state (12 atoms, 3×3×3 k-mesh): 3.0 min on one H100 GPU.", "pydefect, finite-size charge corrections, 6 runs: 2 to 3 s each on 4 vCPUs (AMD EPYC), summing to 13 s.", "Its runs, timed or not, include those on the perfect crystal, and any on an element, but not those behind its hull of competing phases."]}}